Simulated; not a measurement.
{"formula": "CsLi2TlBr6", "space_group": "P1", "property": "effective masses", "method": {"name": "r²SCAN+rVV10 without spin–orbit coupling or phonons, as the bare bands' conductivity masses, averaged over each edge's carriers at 300 K", "program": "The DFT code and BoltzTraP2 26.3.1", "known_error": "We have no test on bands as narrow as its holes', whose masses depend strongly on the functional, and whose real carriers often hop as small polarons, while in our tests the electrons' masses of 12 semiconductors were 8% off HSE06's."}, "notes": ["A carrier's mass is the harmonic mean over directions.", "The distance to the next band is the least at one k-point, among the states within 0.1 eV of the edge.", "Spin–orbit coupling on its heavy atoms can change the masses markedly.", "The remaining notes are on the crystal's structure and ground state.", "The gap of a halide in r²SCAN+rVV10 is typically 25 to 35% too narrow, by our tests."], "caution": "The crystal's structure or ground state is in some doubt; see the notes after the results.", "structure": {"cell": {"a": 6.898, "b": 6.867, "c": 7.34, "alpha": 98.6, "beta": 98.83, "gamma": 109.79}, "sites": [["Cs", "1a", 0, 0, 0], ["Li", "1a", 0.6047, 0.1163, 0.5171], ["Li", "1a", 0.5665, 0.5639, 0.3292], ["Tl", "1a", 0.1158, 0.6094, 0.5189], ["Br", "1a", 0.3323, 0.3353, 0.4954], ["Br", "1a", 0.324, 0.7664, 0.2451], ["Br", "1a", 0.4361, 0.9254, 0.7795], ["Br", "1a", 0.7623, 0.3189, 0.2402], ["Br", "1a", 0.9108, 0.4339, 0.7741], ["Br", "1a", 0.8826, 0.8761, 0.4855]], "relaxed_in": "r²SCAN+rVV10", "starting_structure": "a calculated one from the Alexandria database"}, "values": {"electron_mass_mₑ": 0.76, "electron_masses_by_direction_mₑ": {"at 18° from [110]": 0.43, "at 2° from c": 0.72, "at 8° from [1−10]": 4.4}, "electron_density_of_states_mass_mₑ": 0.97, "effective_density_of_conduction_states_at_300_K_per_cm3": 2.4e+19, "conduction_bottom_at": "Γ", "distance_to_the_next_conduction_band_eV": 3.68, "hole_mass_mₑ": 3.1, "hole_masses_by_direction_mₑ": {"at 2° from [110]": 1.7, "at 3° from the normal to the ab plane": 5.2, "at 2° from [1−10]": 5.9}, "hole_density_of_states_mass_mₑ": 5.0, "effective_density_of_valence_states_at_300_K_per_cm3": 2.8e+20, "valence_top_at": "Γ", "distance_to_the_next_valence_band_eV": 0.04}, "ground_state": {"method": "r²SCAN+rVV10", "program": "dft", "energy_above_hull_meV_per_atom": 47, "magnetic_order": "none"}, "notes_on_the_results": {"notes": ["The remaining notes are on the crystal's structure and ground state.", "The crystal's relaxation moved far from the starting structure."]}, "run_times": {"this_property": ["r²SCAN+rVV10 single point with band energies, 5 runs (10 atoms, 36 k-points): from 12 s (bands at 106 k-points) to 39 s (bands at 320 k-points) on 16 vCPUs (Intel Xeon), summing to 1.8 min.", "BoltzTraP2, band interpolation and Boltzmann transport (10 atoms, 7 bands, 635 irreducible k-points): 12 s on 4 vCPUs (Intel Xeon).", "Together these used 29 vCPU-minutes."]}}